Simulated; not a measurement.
{"formula": "Rb2FeCl4", "space_group": "I4/mmm", "property": "band gap", "method": {"name": "HSE06, without phonons or spin–orbit coupling", "program": "dft", "known_error": "In our tests on 44 magnetic insulators of 3d metals, HSE06 missed the measured gap, mostly an edge of absorption, by 0.7 eV on average, and was usually too wide."}, "notes": ["Whether the gap is direct is judged in the zone of the magnetic cell, which is twice as large as the crystal's primitive cell and folds its bands.", "Excitations within a partly filled d shell can absorb light far below this gap.", "The remaining notes are on the crystal's structure and ground state.", "r²SCAN+U+rVV10 can choose the wrong magnetic order, or give one to a crystal that really has none."], "caution": "The crystal's structure or ground state is in some doubt; see the notes after the results.", "structure": {"cell": {"a": 4.991, "c": 15.836}, "sites": [["Rb", "4e", 0, 0, 0.3602], ["Fe", "2a", 0, 0, 0], ["Cl", "4c", 0, 0.5, 0], ["Cl", "4e", 0, 0, 0.1553]], "relaxed_in": "r²SCAN+U+rVV10 (U = 2.5 eV on Fe)", "starting_structure": "a calculated one from the Alexandria database"}, "values": {"band_gap_eV": 3.97, "gap_type": "indirect", "least_direct_gap_eV": 4.03, "sizes_of_the_largest_moments_within_atomic_spheres_μB": {"Fe": 3.59}}, "ground_state": {"method": "r²SCAN+U+rVV10", "program": "dft", "energy_above_hull_meV_per_atom": 0, "band_gap_eV": 3.26, "magnetic_order": "antiferromagnetic"}, "notes_on_the_results": {"notes": ["The remaining notes are on the crystal's structure and ground state.", "Only estimates put some other structures of this formula higher, so one may still be lower. They rest on stored DFT results in the DFT code's r²SCAN+U, shifted by a fit to the scale of the DFT code's r²SCAN+U+rVV10. Only the shift depends on structures that a learned potential relaxed."]}, "run_times": {"this_property": ["HSE06 single point with band energies (14 atoms, 3×3×3 k-mesh, bands at 7 k-points, spin-polarised): 30 s on 16 vCPUs (Intel Xeon)."]}}